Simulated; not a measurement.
{"material": "amorphous Si₄₆B₃₇Ca₁₇ oxide", "family": "silicate glasses and oxynitrides", "design": {"base": "Si", "second": "Ca", "second_percent": 17, "third": "B", "third_percent": 37, "fourth": null, "fourth_percent": 0, "nitrogen": 0}, "nominal_atomic_percent": {"B": 13.99, "Ca": 6.43, "O": 62.19, "Si": 17.39}, "method": "One cell of this glass, which learned potentials quenched from the melt and DFT then relaxed. One cell's values scatter about the glass's. Springs kept the hot anions from pairing. So fast a quench leaves more disorder than a real glass has, and the composition may really crystallise or unmix. VASP then calculated the cells in r²SCAN+rVV10 at one k-point, without spin. A cell counts as relaxed if no force is over 0.15 eV/Å. A learned potential proposes how the ions follow a strain or a field, and directions in which it slides are pinned. That can leave one cell's modulus a fifth too high. The moduli are Voigt's averages, an upper bound. Neighbours are counted within 1.32 times the cation's usual distance to its three nearest anions, and their means are over the cations. The mean bond length averages each kind of bond's median. The formation energy is from the elements' crystals and molecules, whose runs had their own cutoff and k-meshes, with no correction. The electrons' responses are plain r²SCAN's. The spectrum is of independent electrons on a finer mesh, with the empty bands raised by HSE06's shift. Tauc's line is fitted where α is 30,000 to 200,000 per cm, and no gap is given where it ends well below the cells' lowest transitions. The index is at 633 nm, from ε∞ in a finite field, with that spectrum's dispersion.", "check_against_measurements": {"summary": "Against measurements on dense films and bulk glasses of oxides and oxynitrides, this method's mean error, and its root-mean-square error in a change, were: density 1% low and 5% (45 cases); Young's modulus 18% low and 21% (29 cases); index 1% high and 3% (34 cases); dielectric constant κ 3% low and 37% (76 cases); Tauc gap 13% low and 23% (31 cases, and 1 with no value). Over amorphous materials of all sorts, they were 1% high and 2% for 50 bond lengths, and 1% high and 13% for 53 coordination numbers. No formation energy or thermal conductivity was compared.", "properties": {"density": {"bar": "met", "least_change_taken_as_resolved": "12%"}, "Young's modulus": {"bar": "missed, with an error in a change of 21% (23% among films), against a bar of 11% and 64% for predicting no change", "least_change_taken_as_resolved": "26%"}, "refractive index": {"bar": "missed, with an error in a change of 4.1% among films, against a bar of 3.5% and 19% for predicting no change", "least_change_taken_as_resolved": "7%"}, "dielectric constant κ": {"bar": "missed, with an error in a change of 37% (45% among films), against a bar of 15% and 90% for predicting no change", "least_change_taken_as_resolved": "57%"}, "Tauc gap": {"bar": "missed, with an error in a change of 23%, against a bar of 9% and 39% for predicting no change", "least_change_taken_as_resolved": "26%"}, "mean bond length": {"bar": "missed, with an error in a change of 2.7% among films, against a bar of 2% and 22% for predicting no change", "least_change_taken_as_resolved": "4%"}, "mean coordination number": {"bar": "missed, with an error in a change of 13% (15% among films), against a bar of 10% and 69% for predicting no change", "least_change_taken_as_resolved": "17%"}}}, "atoms_in_the_cell": {"B": 14, "Ca": 6, "O": 63, "Si": 18}, "density_g_per_cm3": 2.35, "youngs_modulus_gpa": 66.393, "mean_coordination": 4.053, "mean_bond_length_angstrom": 1.752, "formation_energy_ev_per_atom": -2.875, "bulk_modulus_gpa": 42.222, "shear_modulus_gpa": 26.817, "failures": [], "structure_from_the_learned_potential": {"cubic_cell_side_angstrom": 11.121, "positions_angstrom": {"B": [[8.292, 6.298, 0.446], [4.095, 7.088, 3.018], [2.956, 0.667, 5.964], [7.724, 0.376, 9.881], [9.741, 5.481, 5.351], [10.606, 9.86, 8.47], [7.033, 0.425, 4.735], [2.085, 4.608, 4.983], [9.855, 9.934, 6.102], [9.353, 1.202, 5.249], [2.105, 7.54, 1.767], [5.734, 0.991, 2.658], [7.721, 3.302, 2.678], [0.275, 9.073, 2.64]], "Ca": [[9.321, 0.668, 1.922], [10.641, 5.726, 2.088], [7.126, 9.288, 7.742], [4.636, 4.267, 2.79], [9.409, 3.102, 10.801], [8.245, 5.597, 7.909]], "O": [[5.092, 9.475, 0.877], [9.707, 9.514, 7.454], [1.147, 3.586, 5.235], [9.712, 6.742, 8.879], [2.121, 1.092, 9.241], [4.638, 0.76, 8.591], [8.295, 7.758, 3.423], [8.68, 1.944, 6.328], [3.017, 4.833, 10.379], [2.962, 7.685, 3.0], [6.824, 10.472, 10.283], [8.766, 6.448, 5.739], [5.938, 0.569, 3.919], [6.734, 7.315, 8.611], [4.0, 1.04, 11.089], [1.032, 7.291, 7.735], [2.499, 2.673, 1.346], [0.9, 6.621, 10.243], [11.024, 0.017, 8.537], [11.056, 1.754, 0.81], [1.923, 5.754, 5.754], [5.163, 6.474, 2.905], [1.319, 1.409, 3.712], [10.119, 0.092, 5.783], [4.694, 1.878, 2.39], [0.4, 3.548, 2.697], [7.022, 6.641, 0.02], [5.448, 5.226, 9.485], [0.305, 2.356, 7.568], [4.65, 7.557, 10.319], [2.042, 6.112, 1.388], [7.728, 9.561, 1.493], [10.244, 5.459, 4.153], [6.788, 0.219, 6.095], [3.897, 1.621, 6.279], [7.141, 8.504, 5.761], [3.04, 4.477, 4.096], [6.242, 2.444, 7.372], [1.879, 0.401, 6.756], [9.544, 3.784, 8.739], [9.692, 8.945, 5.184], [6.753, 3.724, 3.342], [6.427, 0.546, 1.567], [7.72, 0.517, 8.481], [3.285, 5.843, 7.981], [3.485, 9.906, 9.906], [2.64, 8.378, 0.737], [9.982, 4.59, 6.405], [9.099, 7.339, 1.009], [8.471, 1.01, 10.748], [10.099, 2.116, 4.435], [0.722, 7.9, 2.135], [2.845, 0.073, 2.133], [0.921, 4.725, 8.047], [8.83, 5.101, 0.507], [4.0, 3.337, 8.376], [8.61, 2.782, 1.955], [8.284, 0.642, 4.266], [1.015, 9.91, 3.408], [3.081, 11.046, 4.808], [11.043, 8.958, 9.375], [10.086, 9.45, 2.331], [0.67, 4.236, 0.268]], "Si": [[0.02, 7.342, 9.044], [6.483, 10.258, 0.746], [1.778, 5.914, 7.337], [3.456, 1.384, 1.429], [4.673, 2.081, 7.631], [0.423, 2.703, 4.115], [3.938, 4.819, 9.036], [7.433, 1.357, 7.112], [8.407, 7.912, 5.055], [8.765, 8.482, 2.084], [10.722, 3.831, 7.661], [0.886, 2.924, 1.266], [1.699, 5.493, 11.038], [2.053, 0.0, 3.559], [1.032, 1.015, 8.012], [3.93, 8.81, 11.035], [5.993, 6.739, 9.884], [3.504, 0.385, 9.691]]}}, "structure_relaxed_by_dft": {"cubic_cell_side_angstrom": 11.042, "positions_angstrom": {"B": [[8.311, 6.422, 0.296], [3.686, 5.977, 3.579], [2.894, 1.147, 5.834], [7.595, 0.247, 9.957], [9.795, 5.067, 5.295], [10.456, 9.86, 8.22], [6.876, 0.487, 4.765], [1.884, 4.625, 4.787], [9.976, 9.81, 5.803], [9.266, 1.142, 5.19], [2.184, 7.225, 1.929], [5.579, 1.098, 2.697], [7.808, 3.166, 3.136], [0.479, 9.023, 2.695]], "Ca": [[9.46, 0.737, 1.982], [10.502, 5.793, 2.095], [7.196, 9.137, 7.386], [4.871, 3.613, 4.279], [9.06, 3.147, 10.841], [8.1, 5.545, 7.669]], "O": [[5.116, 9.204, 1.115], [9.616, 9.507, 7.15], [1.295, 3.375, 4.903], [9.589, 6.739, 8.525], [2.062, 0.986, 9.352], [4.496, 0.688, 8.442], [8.83, 7.458, 3.151], [8.725, 1.647, 6.469], [2.907, 5.062, 10.163], [3.122, 7.051, 2.978], [6.77, 10.244, 10.418], [9.047, 6.228, 5.461], [5.764, 0.839, 4.021], [6.639, 7.275, 8.329], [4.136, 1.246, 10.954], [1.061, 7.363, 7.631], [2.401, 2.818, 1.106], [0.721, 6.738, 10.146], [10.93, 0.066, 8.232], [10.864, 1.787, 0.529], [1.586, 5.657, 5.644], [4.924, 5.744, 3.96], [0.685, 1.437, 3.261], [10.18, 0.019, 5.359], [4.662, 2.116, 2.379], [0.23, 3.623, 2.343], [7.046, 6.677, 10.858], [5.391, 5.261, 9.286], [0.388, 2.475, 7.803], [4.643, 7.576, 10.184], [1.757, 5.934, 1.336], [7.76, 9.556, 1.768], [10.288, 4.67, 4.116], [6.64, 0.191, 6.12], [3.964, 2.009, 6.177], [7.506, 8.37, 5.408], [2.809, 4.786, 3.817], [6.272, 2.403, 7.464], [2.006, 0.721, 6.759], [9.307, 3.831, 8.778], [10.088, 8.704, 4.992], [7.102, 3.528, 4.111], [6.197, 0.466, 1.691], [7.569, 0.31, 8.532], [3.25, 5.709, 7.659], [3.489, 9.882, 10.13], [2.669, 8.141, 0.899], [9.907, 4.322, 6.426], [9.121, 7.567, 0.623], [8.299, 0.999, 10.763], [9.784, 2.239, 4.441], [0.809, 7.746, 2.426], [2.775, 0.37, 1.998], [0.797, 4.868, 8.08], [8.811, 5.241, 0.61], [3.96, 3.294, 8.467], [8.355, 2.761, 2.069], [8.122, 0.608, 4.281], [1.273, 9.881, 3.379], [2.857, 0.706, 4.558], [10.784, 8.986, 9.191], [10.267, 9.492, 2.194], [0.543, 4.211, 10.943]], "Si": [[10.977, 7.383, 8.87], [6.442, 10.081, 0.966], [1.684, 5.929, 7.231], [3.47, 1.656, 1.315], [4.671, 2.103, 7.668], [0.062, 2.981, 3.873], [3.869, 4.858, 8.902], [7.391, 1.219, 7.2], [8.784, 7.71, 4.794], [8.975, 8.507, 1.91], [10.588, 3.842, 7.834], [0.788, 2.961, 0.953], [1.521, 5.531, 10.834], [1.842, 0.339, 3.344], [1.089, 1.083, 8.055], [3.933, 8.672, 0.107], [5.95, 6.774, 9.672], [3.517, 0.385, 9.723]]}}, "run_times": ["melt and quench on the learned potential PET-MAD-S 1.6 (with VASP's single points, to correct its pressure), 6 runs (98 to 103 atoms): 6,354 to 7,824 s each on 4 vCPUs (AMD EPYC).", "r²SCAN+rVV10 relaxation in VASP, 6 runs (98 to 103 atoms): 455 to 2,416 s each on 16 vCPUs (AMD EPYC, Intel Xeon).", "r²SCAN response to a field in VASP, 4 runs (98 to 103 atoms): 869 to 2,074 s each on 16 vCPUs (AMD EPYC, Intel Xeon).", "r²SCAN response to a field in VASP (again, by damped steps, as the Born charges had missed their sum rule), 3 runs (98 to 103 atoms): 1,035 to 2,236 s each on 16 vCPUs (AMD EPYC, Intel Xeon).", "r²SCAN+rVV10 force constants in VASP, 4 runs (98 to 103 atoms): 527 to 824 s each on 16 vCPUs (AMD EPYC, Intel Xeon).", "r²SCAN+rVV10 elastic constants in VASP, 4 runs (98 to 101 atoms): 921 to 1,327 s each on 16 vCPUs (AMD EPYC).", "HSE06 levels in VASP, 4 runs (98 to 103 atoms): 157 to 191 s each on 16 vCPUs (AMD EPYC, Intel Xeon).", "r²SCAN optical spectrum in VASP, 4 runs (98 to 103 atoms): 453 to 786 s each on 16 vCPUs (AMD EPYC, Intel Xeon).", "r²SCAN+rVV10 elastic constants in VASP, with no result, 2 runs: 1,117 to 1,319 s each on 16 vCPUs (AMD EPYC, Intel Xeon)."]}